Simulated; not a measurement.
{"capacitor": "A film of monoclinic (P2₁/c) ZrO₂ (001), 8 cation planes thick, at the polar bulk's lattice, between O-ended RuO₂(100) electrodes", "model": "It's a periodic stack at 0 K, which starts as one domain with abrupt, coherent interfaces, though the search may move their outermost anions. One slab of the electrode joins the film's top to the next image's bottom, which shorts the capacitor. The cell's area is 80.0 Å², each plane has 6 of the film's cations, and the electrodes are strained onto it. Below, the bulk is a crystal that is held at the film's lattice in the plane, and relaxed across it. Unless a change is named, the film starts stoichiometric, with each face ending in half of a plane of O, one for each outermost cation. Its twofold axis lies in the plane, along the polar bulk's long axis, and is listed first. Polarisation is counted from the cubic fluorite's, with every O kept between its two planes of cations.", "method": "Plane-wave PAW DFT in VASP 6.6.1 at 520 eV, with 2 irreducible k-points, Gaussian smearing of 0.15 eV and no spin. For each face the learned potential PET-MAD proposed structures, from a basin-hopping search of the registry and the outermost atoms' places, at one orientation of the electrode. Where it found several low ones, they were ranked by three DFT steps each, in a film of 6 cation planes whose middle was held as in the bulk. The whole stack's atoms and its third cell vector were then relaxed in r²SCAN+rVV10, with PET-MAD proposing the steps. Every other method is a single point on that structure. A barrier is the distance from the Fermi level to the film's band edge, extrapolated to its outermost cations along the straight line of the electrostatic potential at its middle's atoms, whose slope is the field. In a polar (001) fluorite that line is fitted with a tail from each face, which falls to 31% a plane, so its field is the one that the middle would have without the faces' distortions. r²SCAN+rVV10's edges are those of a crystal that repeats the film's middle, on a Γ-centred mesh and without spin–orbit coupling. Each other method's edges are those, moved by its difference from r²SCAN+rVV10 in the bulk. r²SCAN+rVV10, PBEsol, LDA and RPBE, whose gaps are too small, are each self-consistent in the whole stack, as is TASK, whose gap is wider. The values with HSE06's edges keep r²SCAN+rVV10's potential and Fermi level in the stack. The polarisation is the Berry phase of the crystal that repeats the middle, and the displacement field adds the electrons' response to the film's field, by PBEsol's optical permittivity. A layer's offset is null where it lacks a fifth or more of the bulk's anions. A contact is a pair within 1.2 times the sum of its covalent radii, and isn't a bond where anions lie between two metals.", "known_errors": "These ideal interfaces miss our marks against measured ones, which are rough, oxidised and full of defects. Our 52 barriers with HSE06's edges are a mean of 0.6 eV (28%) off, counting three that we couldn't calculate as wholly wrong, and their changes between electrodes 0.47 eV (94%), with 71% of signs right. In GaN the Fermi level always came out too near the valence band, by up to 1.2 eV. In our own tests, HSE06 in the whole stack differed from its edges alone by a mean of 0.15 eV, and by up to 0.7 (25%). An electrode twice as thick moved two stacks' barriers by up to 0.07 eV (3%), and Quantum ESPRESSO matched VASP's PBEsol barriers to a mean of 0.01 eV (under 1%). These energies have no measured values to be checked against. Faces of nearly the same energy can have very different barriers, and the search can miss a lower one. Between HfO₂, Hf₀.₅Zr₀.₅O₂ and ZrO₂ on one electrode, beyond the usual shift between those films, 30% of the barriers differed by over 0.25 eV (14% of their mean), and the worst by 2.5 eV, which can reverse the change on switching. So such a difference may come from the face that was found, and not from the film or electrode.", "numerical_checks": "The relaxation took 6 DFT points, and left a largest force of 0.033 eV/Å. A single point with spin ended with moments of up to 1.39 µB, on Ru, and an energy 1.269 eV a cell lower. A finer k-mesh moves PBEsol's barriers by up to 0.001 eV (0.0% of its gap), and the voltage across the film from 0.003 to 0.003 V. Spin moves r²SCAN+rVV10's barriers by up to 0.044 eV (1.0% of its gap), and the voltage across the film from 0.004 to 0.004 V.", "doubts": ["In the capacitor that it's compared with, spin moves r²SCAN+rVV10's barriers by up to 0.109 eV (2.5% of its gap), and the voltage across the film from 0.061 to 0.059 V (by 4%).", "Some of these results are doubtful; see the notes after them."], "the_film's_bulk": {"lattice": "held at the film's in the plane", "atoms_in_its_cell": 12, "that_cell's_r²SCAN+rVV10_edges_A": [5.269, 5.059, 5.269], "angles_deg": [98.5, 90.0, 90.0], "gaps_eV": {"r²SCAN+rVV10": 4.23, "PBEsol": 3.68, "LDA": 3.64, "RPBE": 3.8, "TASK": 5.0, "HSE06": 5.33}, "the_polar_phase's_r²SCAN+rVV10_polarisation_across_the_film_uC_per_cm2": 54.3, "its_PBEsol_optical_permittivity": 5.43}, "the_electrodes": {"crystal": "rutile RuO₂", "face": "O-ended RuO₂(100)", "r²SCAN+rVV10_bulk_a_b_c_A": [4.474, 4.474, 3.113], "principal_strains_to_fit_the_film_percent": [-0.8, -3.5], "atomic_planes": 15, "atoms_in_its_first_plane": {"O": 6}}, "against_the_polar_film": {"about": "Both capacitors have the same atoms and the polar bulk's lattice in the plane, and each has its own lowest interfaces.", "this_film": "It stays monoclinic.", "the_polar_film": "Its middle turned into the tetragonal phase.", "energy_over_the_polar_capacitor_meV_per_formula_unit": {"r²SCAN+rVV10": 32.0, "PBEsol": 13.0, "LDA": 33.0, "RPBE": -31.0, "the_methods_agree_in_sign": "no", "PBEsol_on_a_finer_k-mesh": 13.0, "r²SCAN+rVV10_with_spin": 38.0}, "the_same_for_the_bulk_crystals_in_that_plane_meV_per_formula_unit": {"r²SCAN+rVV10": -30.0, "PBEsol": -46.0, "LDA": -37.0, "RPBE": -71.0}}, "the_film": {"outcome": "It stays monoclinic.", "between_the_outermost_cation_planes_A": 18.14, "barriers_at_the_bottom_and_top_eV": {"HSE06's edges on r²SCAN+rVV10's line-up": {"for_electrons": [2.95, 2.96], "for_holes": [2.34, 2.33]}, "r²SCAN+rVV10": {"for_electrons": [2.56, 2.57], "for_holes": [1.63, 1.62]}, "PBEsol": {"for_electrons": [2.15, 2.15], "for_holes": [1.5, 1.49]}, "LDA": {"for_electrons": [2.11, 2.11], "for_holes": [1.49, 1.49]}, "RPBE": {"for_electrons": [2.26, 2.27], "for_holes": [1.5, 1.5]}, "TASK": {"for_electrons": [3.09, 3.09], "for_holes": [1.87, 1.87]}, "PBEsol_on_a_finer_k-mesh": {"for_electrons": [2.15, 2.15], "for_holes": [1.5, 1.49]}, "r²SCAN+rVV10_with_spin": {"for_electrons": [2.52, 2.53], "for_holes": [1.67, 1.67]}}, "upward_field_in_the_film_MV_per_cm": {"r²SCAN+rVV10": 0.0, "PBEsol": 0.0, "LDA": 0.0, "RPBE": 0.0, "TASK": 0.0}, "r²SCAN+rVV10_in_the_middle": {"upward_polarisation_of_its_structure_at_no_field_uC_per_cm2": 0.0, "upward_displacement_field_uC_per_cm2": 0.0, "strain_across_the_film_percent": 0.4}, "r²SCAN+rVV10_cation_planes_from_the_bottom": {"height_A": [0.0, 2.54, 5.15, 7.76, 10.38, 12.99, 15.6, 18.14], "cations'_offset_above_their_layer's_anions_A": [null, 0.0, 0.0, 0.0, 0.0, 0.0, 0.0, null], "that_offset_in_the_bulk_A": [0.0, 0.0, 0.0, 0.0, 0.0, 0.0, 0.0, 0.0], "states_at_the_Fermi_level_per_eV_and_cation": [0.03, 0.0014, 0.00013, 9.3e-06, 9.1e-06, 0.00013, 0.0014, 0.03], "cations'_mean_Bader_charge_e": [2.64, 2.67, 2.67, 2.67, 2.67, 2.67, 2.67, 2.64]}, "r²SCAN+rVV10_interfaces": {"bottom": {"outermost_cations_to_the_electrode's_first_plane_A": 1.82, "that_plane's_buckling_A": 0.61, "outermost_non-metals'_heights_beyond_those_cations_A": {"O": [-0.59, 0.63, 0.99, 1.1, 1.14, 1.25]}, "contacts_from_the_film_to_the_electrode": [{"pair": "O–Ru", "per_nm2": 6.3, "shortest_and_mean_A": [1.88, 1.99]}, {"pair": "Zr–O", "per_nm2": 10.0, "shortest_and_mean_A": [2.09, 2.28]}, {"pair": "Zr–Ru", "per_nm2": 13.8, "shortest_and_mean_A": [2.79, 3.34]}], "the_film_is_reconstructed_here": "Its atoms under the outermost cations lie up to 0.6 Å from the bulk's sites.", "Bader_charge_of_the_electrode's_nearer_half_e_per_nm2": -1.29, "outermost_non-metals'_mean_Bader_charges_e": {"O": -1.16}, "search": "PET-MAD relaxed 192 structures, and DFT tried 4. In J/m² over the chosen one they had 0.00, 0.15, 0.17, 0.15 in r²SCAN+rVV10, roughly, and 0.00, 0.11, 0.16, 0.18 on PET-MAD."}, "top": {"outermost_cations_to_the_electrode's_first_plane_A": 1.82, "that_plane's_buckling_A": 0.61, "outermost_non-metals'_heights_beyond_those_cations_A": {"O": [-0.59, 0.63, 0.99, 1.1, 1.14, 1.25]}, "contacts_from_the_film_to_the_electrode": [{"pair": "O–Ru", "per_nm2": 6.3, "shortest_and_mean_A": [1.88, 1.99]}, {"pair": "Zr–O", "per_nm2": 10.0, "shortest_and_mean_A": [2.09, 2.28]}, {"pair": "Zr–Ru", "per_nm2": 13.8, "shortest_and_mean_A": [2.79, 3.34]}], "the_film_is_reconstructed_here": "Its atoms under the outermost cations lie up to 0.6 Å from the bulk's sites.", "Bader_charge_of_the_electrode's_nearer_half_e_per_nm2": -1.3, "outermost_non-metals'_mean_Bader_charges_e": {"O": -1.16}, "search": "PET-MAD relaxed 192 structures, and DFT tried 4. In J/m² over the chosen one they had 0.01, 0.00, 0.00, 0.14 in r²SCAN+rVV10, roughly, and -0.00, 0.00, 0.00, 0.16 on PET-MAD."}}, "r²SCAN+rVV10_structure": {"formula": "O156Zr48Ru30", "cell_A": [[5.269, 0.0, 0.0], [0.0, 15.177, 0.0], [1.494, 3.55, 32.766]], "only_these_atoms_are_printed": "those from 0.7 Å inside the outermost cations' planes to 3.7 Å outside", "atoms_x_y_z_A": "O 0.91 2.50 -3.58; O 2.58 15.12 -3.56; O 4.40 12.61 -3.52; O 0.89 10.00 -3.50; O 4.39 4.83 -3.50; O 2.66 7.46 -3.44; Ru 0.90 0.71 -2.84; Ru 2.80 5.59 -2.69; Ru 4.48 2.97 -2.69; Ru 2.77 13.37 -2.68; Ru 1.02 8.20 -2.68; Ru 4.60 10.86 -2.64; O 2.82 3.73 -2.05; O 1.08 14.15 -2.04; O 4.39 1.17 -1.87; O 2.92 11.55 -1.76; O 4.75 9.09 -1.75; O 1.38 6.54 -1.44; O 3.92 6.22 -1.25; O 0.29 11.47 -1.14; O 1.61 1.32 -1.10; O 3.78 13.87 -0.99; O 4.76 3.42 -0.63; Zr 0.12 0.02 -0.26; Zr 0.19 5.28 -0.18; Zr 2.90 2.51 -0.07; Zr 0.17 9.83 0.13; Zr 2.76 12.42 0.13; O 2.07 9.09 0.17; Zr 2.90 7.26 0.25; O 1.84 4.12 0.40; O 1.44 13.90 0.58; O 4.79 7.97 0.59; O 0.48 1.94 17.55; O 3.83 11.19 17.56; O 3.44 5.79 17.74; Zr 2.37 2.65 17.89; O 3.21 0.82 17.98; Zr 2.52 12.67 18.01; Zr 5.11 0.08 18.02; Zr 2.37 7.40 18.21; Zr 5.08 4.63 18.33; Zr 5.15 9.90 18.40; O 0.51 6.49 18.77; O 1.50 11.21 19.13; O 3.67 8.58 19.24; O 4.99 13.62 19.28; O 1.36 3.69 19.39; O 3.89 3.37 19.58; O 0.52 0.82 19.89; O 2.35 13.54 19.91; O 0.88 8.74 20.02; O 4.19 10.93 20.18; O 2.46 6.18 20.19; Ru 0.68 14.22 20.78; Ru 4.26 1.71 20.82; Ru 2.51 11.71 20.82; Ru 2.48 4.31 20.83; Ru 0.79 6.93 20.83; Ru 4.38 9.19 20.98; O 2.62 2.45 21.59; O 4.39 15.08 21.64; O 0.88 5.07 21.64; O 0.88 12.47 21.66; O 2.69 9.96 21.70; O 4.36 7.40 21.73"}}, "notes_on_the_results": {"doubts": ["In the capacitor that it's compared with, the film didn't keep its starting state throughout.", "Spin moves one of its differences of energy by 0.30 eV a cell (by 20%), as is shown beside it."]}, "run_times": ["r²SCAN+rVV10 relaxation of the film's bulk crystal in VASP, 2 runs (12 atoms): 608 to 924 s each on 32 vCPUs (AMD EPYC).", "r²SCAN+rVV10, PBEsol, LDA, RPBE, TASK band edges of the film's bulk crystal in VASP, 2 runs (12 atoms): 92 to 101 s each on 32 vCPUs (AMD EPYC).", "HSE06 band edges of the film's bulk crystal in VASP, 2 runs (12 atoms): 2,387 to 3,858 s each on 32 vCPUs (AMD EPYC).", "r²SCAN+rVV10 Berry phases and PBEsol optical permittivity of the film's bulk crystal in VASP (12 atoms): 736 s on 32 vCPUs (AMD EPYC).", "r²SCAN+rVV10 relaxation of an electrode's bulk crystal in VASP (6 atoms): 665 s on 16 vCPUs (AMD EPYC).", "search for an interface's structure with the learned potential PET-MAD, 4 runs (162 atoms): 719 to 1,136 s each on 32 vCPUs (AMD EPYC, Intel Xeon).", "first relaxation of a capacitor with the learned potential PET-MAD, 16 runs (198 to 234 atoms): 17 to 28 s each on 8 vCPUs (AMD EPYC, Intel Xeon).", "r²SCAN+rVV10 relaxation of a capacitor in VASP, with steps from PET-MAD, 19 runs (198 to 234 atoms): 1,882 to 9,900 s each on 32 vCPUs (AMD EPYC, Intel Xeon).", "r²SCAN+rVV10 single point of a capacitor in VASP, with Bader charges by critic2, 2 runs (234 atoms): 2,009 to 2,902 s each on 32 vCPUs (AMD EPYC, Intel Xeon).", "PBEsol, LDA, RPBE single points of a capacitor in VASP, 2 runs (234 atoms): 2,662 to 3,019 s each on 32 vCPUs (AMD EPYC, Intel Xeon).", "PBEsol single point of a capacitor in VASP, 2 runs (234 atoms): 2,429 to 2,661 s each on 32 vCPUs (AMD EPYC).", "r²SCAN+rVV10 single point of a capacitor with spin in VASP, 2 runs (234 atoms): 2,448 to 4,303 s each on 32 vCPUs (AMD EPYC, Intel Xeon).", "TASK single point of a capacitor in VASP, 2 runs (234 atoms): 2,090 to 2,209 s each on 32 vCPUs (AMD EPYC, Intel Xeon).", "r²SCAN+rVV10 band edges and Berry phase of a crystal that repeats the film's middle in VASP, 2 runs (12 atoms): 119 to 183 s each on 32 vCPUs (AMD EPYC, Intel Xeon)."]}